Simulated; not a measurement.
{"formula": "Cm2TeS2", "space_group": "P-3m1", "property": "relaxed structure and formation energy", "method": {"name": "r²SCAN+rVV10", "program": "dft", "known_error": "On compounds of Pa to Cm in our tests, with or without rVV10, it missed over 50 measured formation enthalpies by 0.07 to 0.08 eV per atom and 147 volumes by 2.2% on average."}, "notes": ["DFT took every step of the relaxation. No distortion of lower symmetry was looked for, except any that an order of spins or orbitals brings, so the crystal may be unstable against one.", "The values with spin–orbit coupling rest on a further run, with no atom moved and the spins started along c. All the others leave it out. With Pa to Cm we haven't tested the coupling's effect on the formation energy against measurement, and it can differ much between functionals and between programs.", "The hull is built from a list of measured and predicted phases of these elements, in the same method. Most of those were relaxed by a learned potential and then loosely by DFT, which in a few left the potential's cell as it was.", "In our tests the cohesive energies of Th to Cm missed by up to 1 eV per atom.", "The density takes Cm's mass number as 247.", "Rough estimates, from structures that learned potentials relaxed, put some other structures of this formula higher, and DFT didn't calculate them.", "Nearly all the compounds of Cm from which the hull is built are copies of like elements' compounds, so a missing competing phase is likelier than usual.", "Curium has no stable isotope, so this crystal is radioactive.", "Its gap is called direct or indirect in the zone of the magnetic cell, which is twice as large as the crystal's primitive cell and folds its bands.", "The gap in r²SCAN+rVV10 is typically 20 to 30% too narrow, by our tests.", "With spin–orbit coupling a gap in r²SCAN+rVV10 is usually too narrow, so it needn't be nearer the real one than the gap without.", "r²SCAN+rVV10 can choose the wrong magnetic order, or give one to a crystal that really has none."], "structure": {"cell": {"a": 4.557, "c": 7.66}, "sites": [["Cm", "2d", "1/3", "2/3", 0.2664], ["Te", "1a", 0, 0, 0], ["S", "2d", "1/3", "2/3", 0.6346]], "relaxed_in": "r²SCAN+rVV10", "before_relaxation": {"source": "a guess, made by putting other elements into another crystal's structure, with its cell estimated from like compounds, by learned potentials and a fit to DFT's volumes", "space_group": "P-3m1", "cell": {"a": 4.577, "c": 7.681}, "sites": [["Cm", "2d", "1/3", "2/3", 0.2692], ["Te", "1a", 0, 0, 0], ["S", "2d", "1/3", "2/3", 0.6364]]}}, "values": {"formation_energy_eV_per_atom": -2.052, "energy_above_hull_meV_per_atom": 0, "cohesive_energy_eV_per_atom": 5.44, "band_gap_eV": 1.91, "gap_is_direct": false, "least_direct_gap_eV": 2.02, "density_g_per_cm3": 8.27, "volume_Å3_per_atom": 27.56, "magnetic_order": "antiferromagnetic", "kind_of_order_is_decided_in_this_method": true, "net_moment_μB_per_formula_unit": 0.0, "formation_energy_with_spin_orbit_eV_per_atom": -2.019, "band_gap_with_spin_orbit_eV": 1.7, "dimensions_of_bonding": 3, "is_polar": false, "nearest_neighbours_Å": {"Cm–S": 2.74, "Cm–Te": 3.33}, "neighbours": {"Cm": "4 S (3 at 2.74 and 1 at 2.82 Å) and 3 Te at 3.33 Å", "Te": "6 Cm at 3.33 Å", "S": "4 Cm (3 at 2.74 and 1 at 2.82 Å)"}, "lowest_mixture_of_other_formulas": [{"formula": "Cm2S3", "space_group": "Pnma", "share_of_atoms": 0.667, "formation_energy_eV_per_atom": -2.291, "structure_is_by_analogy": true}, {"formula": "Cm2Te3", "space_group": "Pnma", "share_of_atoms": 0.333, "formation_energy_eV_per_atom": -1.562, "structure_is_by_analogy": true}], "energy_above_that_mixture_meV_per_atom": -3}, "notes_on_the_results": {"notes": ["Through its 3 Te and 4 S, Cm shares edges with 12 Cm, and corners with 3 Cm.", "The formation energy is relative to antiferromagnetic distorted double hcp Cm, trigonal Te and orthorhombic S₈.", "The relaxed crystal is itself among the listed phases, one built by analogy with a form of Nd₂TeS₂."]}, "run_times": {"relaxation_and_ground_state": ["r²SCAN+rVV10 single point, 11 runs (spin-polarised): from 16 s (5 atoms, 75 k-points, light settings) to 43 s (5 atoms, 320 k-points) on 4 vCPUs (Intel Xeon), summing to 4.5 min.", "r²SCAN+rVV10 single point (10 atoms, 160 k-points, spin-polarised): 39 s on 16 vCPUs (Intel Xeon).", "r²SCAN+rVV10 relaxation (5 atoms, 75 k-points, spin-polarised, 5 steps): 76 s on 4 vCPUs (Intel Xeon).", "r²SCAN+rVV10 single point with band energies, 3 runs (10 atoms, 160 k-points, spin-polarised): from 26 s (bands at 11 k-points) to 44 s (bands at 8 k-points) on 16 vCPUs (Intel Xeon), summing to 1.9 min.", "r²SCAN+rVV10 single point with band energies (10 atoms, 24 k-points, bands at 14 k-points, spin-polarised): 59 s on 4 vCPUs (Intel Xeon).", "r²SCAN+rVV10+SOC single point with band energies, 2 runs (10 atoms, 24 k-points): 3.1 min (bands at 14 k-points) and 13 min (with a search for the band edges over many further k-points) on 16 vCPUs (Intel Xeon).", "Together these used 5.5 vCPU-hours."]}}